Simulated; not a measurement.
{"series": "Selective deposition: a molecule's loss from a layer of BuPO₃H₂ [butylphosphonic acid] on bare Pt(111), by each co-reactant", "what_changes": "the co-reactant", "about": "These values are gathered from the members' own records, and the series may have further members that aren't given here. A pair of members is compared in the methods that have both. The methods disagree on it if two put it in opposite orders, each by more than any stated margin, and it's otherwise too close to tell if one is within that margin. Signs are counted likewise. A percentage is null where the mean size is within the margin. Agreement between methods doesn't show that they're right.", "quantities": [{"quantity": "the energy of the fastest reaction's top, from the reactants, in eV", "methods_and_checks": ["Each member is the first loss from one small, full layer, of a molecule from its better-held half (or of the nearest pairs, for a disulfide). A molecule's going back as it came is left out of the losses by heat. Which sorts were searched depends on what lies near those molecules, such as a proton of the face's, so a difference between members may be their packings' doing. A lower path, or another reaction altogether, may exist. Plane-wave PAW DFT on slabs in the DFT code. Learned potentials proposed the structures, r²SCAN+rVV10 converged them, and any other method is a single point on those. Energies have no zero-point terms. The fastest of the searched reactions is taken for each member, by transition-state theory at 250 °C and 10 Pa, so its sort can change along the series. No rate can exceed the gas's collisions with a site. A star marks what is bound to the surface, and an amorphous face is one small patch, whose sites may not be typical. A product can fall back until its by-product leaves, or until a further step uses it up, which is assumed to take a second. An H atom that splits off an arriving molecule on a metal is assumed not to return. This method's transition states missed our check against measurements: r²SCAN+rVV10 put 18 of 19, mostly of small molecules on silicon and metals, lower against the gas than experiments do, and was off by 0.38 eV on average (76% of their mean size, or 3.7 decades in a rate at 250 °C), and rev-vdW-DF2 by 0.30 eV (59%). A second check judged r²SCAN+rVV10's mean errors by pass marks that we fixed beforehand. Its measurements are mostly of small molecules, and its desorptions mostly of weakly bound ones, near 200 K. The 55 free-energy barriers to desorption from metals were 22% off, mostly too high, which passes, but is no better than guessing one value for all (rev-vdW-DF2 was 30% off, mostly too low, and misses). Without Au and Ag r²SCAN+rVV10's error is 32%, which would miss. The 31 on bare oxides and graphite were 18% off, which passes (rev-vdW-DF2 was 29% off, and misses). The 20 prefactors of desorption were 1.5 decades off, mostly too high, which only just passes, but is no better than guessing one value for all. The 16 free-energy barriers to a first reaction on metals were 26% off, mostly too low, which misses (rev-vdW-DF2 was 26% off, mostly too low, and misses). The 14 free-energy barriers to a layer's decomposition on metals were 51% off, mostly too high, which misses, and is no better than guessing one value for all (rev-vdW-DF2 was 50% off, and misses). The worst was four times too high, in a perfect layer that left its fragments no free site, and 3 more layers gave no value. The 10 chances that a precursor reacts at a collision were 4.2 decades off, too high in 8, which misses, and is no better than guessing one value for all (rev-vdW-DF2 was 4.0 decades off, too high in 8, and misses). About half of those references are our estimates from the dose that saturates a face, whereas the calculation is for its best site. The 12 chances that H₂ or CH₄ reacts at a collision with a metal were 1.6 decades off, too high in 12, which passes (rev-vdW-DF2 was 1.0 decades off, too high in 10, and passes). The 43 full layers' densities were 27% off, which misses. On metals the outcome was right for 42 of 43 molecules that react on heating, and 18 of 27 that leave whole, which misses. Another 5 of its slowest cases hadn't ended. No rate was checked for a precursor of Mo, Ru or Hf, on a native oxide, or for any precursor on a layer. These are calculated steps on ideal slabs, and no forecast of whether or where a film grows, even where the methods agree. A rule that we built on such steps called 22 of 50 published cases of selective deposition rightly (44%), where always saying “no selectivity” gets 25."], "members": [{"member": "H₂ [hydrogen]", "note": "C₄H₁₀O₃P* + H₂ → BuPO₃H₂ + H*. Its saddle is very loose, or another motion's. In r²SCAN+rVV10 its products lie 1.00 eV above that top, which can matter more to its rate. Its cell is the wider one.", "r²SCAN+rVV10": 0.3, "rev-vdW-DF2": 0.38, "optB88-vdW": 0.42}, {"member": "H₂O [water]", "note": "C₄H₁₀O₃P* + H₂O → BuPO₃H₂ + OH*. A stretch of its way has no located saddle, and a higher one may lie there. In r²SCAN+rVV10 its products lie 1.36 eV above that top, which can matter more to its rate. Its cell is the wider one.", "r²SCAN+rVV10": 1.12, "rev-vdW-DF2": 1.25, "optB88-vdW": 1.28}], "agreement": {"margin": 0.03, "all methods": {"on_each_member's_sign": {"agree": 2, "disagree": 0}, "on_each_pair's_order": {"agree": 1, "disagree": 0}}, "rev-vdW-DF2 against r²SCAN+rVV10": {"on_each_member's_sign": {"agree": 2, "disagree": 0}, "on_each_pair's_order": {"agree": 1, "disagree": 0}, "mean_difference": 0.105, "mean_absolute_difference_as_percent_of_the_mean_size": 14.8, "mean_absolute_difference_in_changes_between_members_as_percent_of_their_mean_size": 6.1}, "optB88-vdW against r²SCAN+rVV10": {"on_each_member's_sign": {"agree": 2, "disagree": 0}, "on_each_pair's_order": {"agree": 1, "disagree": 0}, "mean_difference": 0.14, "mean_absolute_difference_as_percent_of_the_mean_size": 19.7, "mean_absolute_difference_in_changes_between_members_as_percent_of_their_mean_size": 4.9}}}, {"quantity": "the fastest reaction's effective free-energy barrier G at 250 °C and 10 Pa, in eV, such that its rate for a site is (kT/h) exp(−G/kT)", "methods_and_checks": ["Each member is the first loss from one small, full layer, of a molecule from its better-held half (or of the nearest pairs, for a disulfide). A molecule's going back as it came is left out of the losses by heat. Which sorts were searched depends on what lies near those molecules, such as a proton of the face's, so a difference between members may be their packings' doing. A lower path, or another reaction altogether, may exist. Plane-wave PAW DFT on slabs in the DFT code. Learned potentials proposed the structures, r²SCAN+rVV10 converged them, and any other method is a single point on those. Energies have no zero-point terms. The fastest of the searched reactions is taken for each member, by transition-state theory at 250 °C and 10 Pa, so its sort can change along the series. No rate can exceed the gas's collisions with a site. A star marks what is bound to the surface, and an amorphous face is one small patch, whose sites may not be typical. A product can fall back until its by-product leaves, or until a further step uses it up, which is assumed to take a second. An H atom that splits off an arriving molecule on a metal is assumed not to return. This method's transition states missed our check against measurements: r²SCAN+rVV10 put 18 of 19, mostly of small molecules on silicon and metals, lower against the gas than experiments do, and was off by 0.38 eV on average (76% of their mean size, or 3.7 decades in a rate at 250 °C), and rev-vdW-DF2 by 0.30 eV (59%). A second check judged r²SCAN+rVV10's mean errors by pass marks that we fixed beforehand. Its measurements are mostly of small molecules, and its desorptions mostly of weakly bound ones, near 200 K. The 55 free-energy barriers to desorption from metals were 22% off, mostly too high, which passes, but is no better than guessing one value for all (rev-vdW-DF2 was 30% off, mostly too low, and misses). Without Au and Ag r²SCAN+rVV10's error is 32%, which would miss. The 31 on bare oxides and graphite were 18% off, which passes (rev-vdW-DF2 was 29% off, and misses). The 20 prefactors of desorption were 1.5 decades off, mostly too high, which only just passes, but is no better than guessing one value for all. The 16 free-energy barriers to a first reaction on metals were 26% off, mostly too low, which misses (rev-vdW-DF2 was 26% off, mostly too low, and misses). The 14 free-energy barriers to a layer's decomposition on metals were 51% off, mostly too high, which misses, and is no better than guessing one value for all (rev-vdW-DF2 was 50% off, and misses). The worst was four times too high, in a perfect layer that left its fragments no free site, and 3 more layers gave no value. The 10 chances that a precursor reacts at a collision were 4.2 decades off, too high in 8, which misses, and is no better than guessing one value for all (rev-vdW-DF2 was 4.0 decades off, too high in 8, and misses). About half of those references are our estimates from the dose that saturates a face, whereas the calculation is for its best site. The 12 chances that H₂ or CH₄ reacts at a collision with a metal were 1.6 decades off, too high in 12, which passes (rev-vdW-DF2 was 1.0 decades off, too high in 10, and passes). The 43 full layers' densities were 27% off, which misses. On metals the outcome was right for 42 of 43 molecules that react on heating, and 18 of 27 that leave whole, which misses. Another 5 of its slowest cases hadn't ended. No rate was checked for a precursor of Mo, Ru or Hf, on a native oxide, or for any precursor on a layer. These are calculated steps on ideal slabs, and no forecast of whether or where a film grows, even where the methods agree. A rule that we built on such steps called 22 of 50 published cases of selective deposition rightly (44%), where always saying “no selectivity” gets 25."], "members": [{"member": "H₂ [hydrogen]", "note": "C₄H₁₀O₃P* + H₂ → BuPO₃H₂ + H*. Its saddle is very loose, or another motion's. In r²SCAN+rVV10 its products lie 1.00 eV above that top, which can matter more to its rate. In r²SCAN+rVV10 that rate is 10^-2.0 s⁻¹. Its cell is the wider one.", "rev-vdW-DF2": 1.48, "optB88-vdW": 1.9}, {"member": "H₂O [water]", "note": "C₄H₁₀O₃P* + H₂O → BuPO₃H₂ + OH*. A stretch of its way has no located saddle, and a higher one may lie there. In r²SCAN+rVV10 its products lie 1.36 eV above that top, which can matter more to its rate. In r²SCAN+rVV10 that rate is 10^-13.5 s⁻¹. Its cell is the wider one.", "rev-vdW-DF2": 2.61, "optB88-vdW": 2.91}]}]}